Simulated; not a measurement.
{"property": "XPS core-level shifts at a defect", "host": "β-Ga₂O₃", "formula": "Ga2O3", "space_group": "C2/m", "defect": "Si on a site of Ga next to an interstitial O", "symbol": "Si_Ga–O_i(+1)", "charge": 1, "series": ["Core-level shifts of Si in β-Ga₂O₃", "Core-level shifts of the host's atoms around a guest on a site of Ga next to an interstitial O in β-Ga₂O₃"], "method": "Every value is calculated by DFT, and not measured, in the plane-wave PAW program VASP 6.6.1. The cell has 170 sites, on a lattice from r²SCAN in our DFT code, with one mean-value k-point, a cutoff of 410 eV, a finer grid for the density than usual and the PAW files Ga_d_GW, O and Si_GW. The start is the lowest state of this charge in an earlier search of many sites, shapes and spins, in r²SCAN and HSE06. Its relaxation is in the meta-GGA r²SCAN, as a closed shell. That state's bonds, charges and core levels are used to choose at most three atoms, within 5.5 Å of the defect. On that structure, r²SCAN, the screened hybrid HSE06 and the GGA PBEsol give each one's binding energy as the difference of two total energies (ΔSCF), without and with a whole core hole. Its electron leaves the cell, the valence electrons relax, and the atoms and the other core electrons are held. The hole has no spin, and there is no spin–orbit coupling. Such an energy holds a constant of the PAW file, so only its shift is given, from a reference in the same supercell. Our own code aligns each cell with the perfect one by its far atoms' core levels, and takes out the potential of a charged defect's images, as Kumagai and Oba's point charges (Phys. Rev. B 89, 195205) in the crystal's calculated static permittivity. Bader charges are from critic2, with the smooth valence density summed in the whole density's basins, so they can differ from all-electron ones. The warm-ups start from neutral atoms' density, which in a charged cell draws a harmless warning from VASP's mixer (BRMIX).", "definitions": "A positive shift is to a higher binding energy. It's that between two peaks of one sample, with one Fermi level, in the limit of few defects. A defect that moves the Fermi level also moves all the peaks together, which isn't counted. A charged defect's own potential is counted, with no screening by free carriers or by a nearby defect of the other sign. The initial-state part is from the Kohn–Sham core level in the ground state, and the screening part is the rest, which is negative where the electrons screen the hole better than at the reference. The final state is the one that an SCF with a closed shell reached, and there are no satellites, widths or intensities. Few atoms lie beside a dilute defect, so a shift doesn't show that its peak could be seen. A small v is a vacancy.", "lab_check": "This method missed its lab check, whose mark was a mean miss of 25%. On 36 shifts of a host's atom with one or two known bonds changed, r²SCAN's mean miss was 0.63 eV, or 56% of the measured shifts' mean size (59% in HSE06 and 52% in PBEsol). Of the 34 that were measured at 0.3 eV or more, it gave 33 the right sign and 1 almost no shift, but it gave the smaller shift of Si–H in silicon the wrong sign. All are lines of O, C, Si, Ge or As, so no metal's line was checked, and none was measured at a lone defect in a bulk crystal. They are of the same bond at a surface, at an interface or in a film, where its strain, screening and charge differ. Our shift was too large in 13 of the 14 where our defect was charged (mostly O–H), and too small in 15 of the 22 where it was neutral. On 6 shifts between two forms of a guest, mostly in heavily doped or implanted samples, r²SCAN's mean miss was 2.55 eV (89%), with every sign right. Most of that miss is from two shifts in SiO₂ between forms of opposite charge, which it made about 2.5 times too large.", "known_error": "In our tests in r²SCAN, a cell about twice as large moved 35 shifts at 16 charged defects by a mean 0.02 eV (1.5% of their mean size) and at most 0.08, and 12 shifts at 6 neutral ones by a mean 0.04 eV (6%) and at most 0.15, at a deep defect in silicon. A cutoff of 600 eV with harder PAW files for the light elements moved 20 shifts by a mean 0.01 eV (0.7%). Like atoms' core levels in the perfect cells differ by up to 0.04 eV, and mostly by under 0.01, so a shift of under 0.1 eV means little. Searching 61 defects again, with three times the random moves, found a lower state at 7 of their 183 stable charges (4%).", "notes": ["In our tests on a few gas molecules, the frozen core of this PAW file for Si made Si 2p shifts about 10% larger than all-electron ΔSCF's in PySCF with bonds to F or Cl, and about 20% with bonds to O."], "lines": [{"line": "Si 2p", "atom": "Si2", "which": "the defect's own Si", "neighbours_in_r²SCAN": "4 O at 1.63 to 1.65 Å", "Bader_charge_in_r²SCAN_e": 3.21, "against": "the line of Si_Ga(+1) in the same crystal", "shift_eV": {"r²SCAN": 0.13, "HSE06": 0.14, "PBEsol": 0.1}, "agreement_between_methods": "The three methods don't settle the sign, as at least one is within 0.1 eV of zero. They span 0.04 eV, or 32% of their mean size.", "parts_in_r²SCAN_eV": {"initial_state": 0.11, "screening": 0.02}, "alignment_and_images_included_in_r²SCAN_eV": 0.04, "reference_sites_in_r²SCAN": [{"neighbours": "4 O at 1.65 to 1.66 Å", "Bader_charge_e": 3.2}]}, {"line": "O 1s", "atom": "O1", "which": "part of the defect itself, on no site of O's own or sharing one", "neighbours_in_r²SCAN": "1 O at 1.44 Å and 1 Si at 1.65 Å", "Bader_charge_in_r²SCAN_e": -0.83, "against": "the mean line of O's sites in the perfect crystal", "shift_eV": {"r²SCAN": 2.5, "HSE06": 2.64, "PBEsol": 2.36}, "agreement_between_methods": "The three methods agree on the sign. They span 0.28 eV, or 11% of their mean size.", "parts_in_r²SCAN_eV": {"initial_state": 2.03, "screening": 0.47}, "alignment_and_images_included_in_r²SCAN_eV": 0.34, "reference_sites_in_r²SCAN": [{"share": 0.33, "neighbours": "4 Ga at 1.87 to 2.08 Å", "Bader_charge_e": -1.31, "shift_from_the_mean_eV": 0.1}, {"share": 0.33, "neighbours": "3 Ga at 1.84 to 1.94 Å", "Bader_charge_e": -1.3, "shift_from_the_mean_eV": 0.12}, {"share": 0.33, "neighbours": "3 Ga at 1.84 to 1.94 Å", "Bader_charge_e": -1.3, "shift_from_the_mean_eV": -0.22}]}, {"line": "O 1s", "atom": "O3", "which": "of the O at and around the defect, the one with the largest initial-state shift, which is bonded to the defect's own O", "neighbours_in_r²SCAN": "1 O at 1.44 Å and 2 Ga at 1.93 Å", "Bader_charge_in_r²SCAN_e": -0.71, "against": "the line of O on the same kind of site in the perfect crystal", "shift_eV": {"r²SCAN": 2.46, "HSE06": 2.59, "PBEsol": 2.37}, "shift_from_the_mean_line_of_all_its_sites_eV": {"r²SCAN": 2.23, "HSE06": 2.36, "PBEsol": 2.15}, "agreement_between_methods": "The three methods agree on the sign. They span 0.22 eV, or 9% of their mean size.", "parts_in_r²SCAN_eV": {"initial_state": 2.25, "screening": 0.21}, "alignment_and_images_included_in_r²SCAN_eV": 0.34, "reference_sites_in_r²SCAN": [{"share": 0.33, "neighbours": "4 Ga at 1.87 to 2.08 Å", "Bader_charge_e": -1.31, "shift_from_the_mean_eV": 0.1}, {"share": 0.33, "neighbours": "3 Ga at 1.84 to 1.94 Å", "Bader_charge_e": -1.3, "shift_from_the_mean_eV": 0.12}, {"is_this_atom's": true, "share": 0.33, "neighbours": "3 Ga at 1.84 to 1.94 Å", "Bader_charge_e": -1.3, "shift_from_the_mean_eV": -0.22}]}], "structure_in_r²SCAN": {"shape": "One Si lies 0.30 Å from a 4-fold site of Ga, with 4 O at 1.63 to 1.65 Å. One O lies 0.95 Å from a 3-fold site of O, with 1 O at 1.44 Å and 1 Si at 1.65 Å. Those two atoms are 1.65 Å apart. The site of Ga that holds Si is of kind 1 of 2, which has 4 O at 1.84 to 1.87 Å in the perfect crystal. The site of O that holds O and O is of kind 3 of 3, which has 3 Ga at 1.84 to 1.94 Å in the perfect crystal.", "largest_force_eV_per_Å": 0.03, "triplet_above_the_closed_shell_at_this_structure_and_k_point_eV": 3.61, "nearest_and_most_shifted_atoms": {"columns": "atom, x, y and z (Å from the defect's middle), Bader charge (e), and initial-state shift (eV; Ga 2p, O 1s and Si 2p) from its own site in the perfect crystal, or for one of the defect's own atoms from its reference", "rows": ["O1 0.500 0.000 0.657 -0.83 +2.03", "Si2 -0.500 0.000 -0.657 +3.21 +0.11", "O3 -0.523 -0.004 1.667 -0.71 +2.25", "O4 -1.411 -1.355 -0.659 -1.48 +1.08", "O5 -1.414 1.354 -0.661 -1.48 +1.08", "O6 0.701 -0.001 -1.764 -1.50 +0.65", "O7 2.455 1.523 0.137 -1.28 +0.16", "O8 2.456 -1.536 0.139 -1.28 +0.16", "Ga9 -0.514 1.600 2.743 +2.00 +0.32", "Ga10 2.786 -0.006 -0.997 +2.00 +0.47", "Ga11 -0.514 -1.607 2.748 +2.00 +0.31", "Ga12 -0.485 -2.989 -0.331 +1.92 +0.60", "Ga13 -0.493 2.990 -0.334 +1.92 +0.60", "Ga14 2.782 1.504 1.947 +1.91 +0.27", "Ga15 2.783 -1.530 1.950 +1.91 +0.27", "O16 1.424 1.494 3.245 -1.30 +0.31", "Ga17 -3.459 1.496 -0.989 +2.00 +0.51"]}, "references": {"Si_Ga(+1)": "One Si lies on a 4-fold site of Ga, with 4 O at 1.65 to 1.66 Å. The site of Ga that holds Si is of kind 1 of 2, which has 4 O at 1.84 to 1.87 Å in the perfect crystal."}, "primitive_cell_Å": ["0.0000 3.0398 0.0000", "-1.3888 0.0000 5.6410", "6.1283 -1.5199 0.0022"], "supercell_matrix": [[-2, -2, -1], [-4, 1, 0], [1, -1, -2]], "nearest_image_Å": 12.6}, "run_times": ["r²SCAN relaxation in VASP, with core levels and a triplet's single point, 2 runs (170 to 171 atoms): 1,340 to 1,905 s each on 16 vCPUs (AMD EPYC).", "r²SCAN relaxation of the perfect cell in VASP, with core levels (170 atoms): 1,010 s on 16 vCPUs (AMD EPYC).", "r²SCAN single point in VASP, and its Bader charges in critic2, 3 runs (170 to 171 atoms): 614 to 847 s each on 16 vCPUs (AMD EPYC).", "r²SCAN single points without a core hole and with each, in VASP, from a semilocal warm-up, 3 runs (170 to 171 atoms): 930 to 1,997 s each on 16 vCPUs (AMD EPYC).", "HSE06 single point without a core hole, in VASP, from a semilocal warm-up, 3 runs (170 to 171 atoms): 2,111 to 3,707 s each on 16 vCPUs (AMD EPYC, Intel Xeon).", "HSE06 single point with a core hole, in VASP, from a semilocal warm-up, 7 runs (170 to 171 atoms): 2,565 to 3,438 s each on 16 vCPUs (AMD EPYC, Intel Xeon).", "PBEsol single points without a core hole and with each, in VASP, from a semilocal warm-up, 3 runs (170 to 171 atoms): 570 to 1,060 s each on 16 vCPUs (AMD EPYC).", "PBEsol single point without a core hole, in VASP, from a semilocal warm-up (170 atoms): 371 s on 16 vCPUs (AMD EPYC)."]}